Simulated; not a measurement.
{"formula": "CaLa2Pd4Sb3", "space_group": "P-4m2", "property": "Mössbauer parameters", "of": {"nucleus": "121Sb"}, "method": {"name": "r²SCAN", "program": "dft", "known_error": "In our tests its isomer shifts missed 16 measured ones by 0.5 mm/s on average, and its quadrupole couplings missed 83 measured ones of various elements, three of them Sb's, by 10% in the median."}, "notes": ["The parameters are for atoms at rest. Velocities are for the γ ray of 37.13 keV. The coupling is eQVzz, for the ground level's tabulated quadrupole moment Q of −543 mb (Stone, IAEA, INDC(NDS)-0833, 2021). A site's number counts its element's sites in the structure's order.", "The isomer shift is against InSb, from the density at the nucleus by a straight line that is fitted to the measured shifts of 16 sites. In our tests that line put InSb itself at +0.47 mm/s, and not at zero. How well it ranks similar crystals hasn't been tested.", "Spin–orbit coupling is left out, which can move the gradients at and beside Sb. In our tests it moved some heavy elements' by next to nothing, and Bi's in Bi₂Se₃ by over half."], "values": {"sites": {"Sb1": {"isomer_shift_mm_per_s": 1.67, "quadrupole_coupling_mm_per_s": -3.36, "Vzz_1e21_V_per_m2": 7.67, "asymmetry": 0, "Vzz_axis": "along c"}, "Sb2": {"isomer_shift_mm_per_s": 1.98, "quadrupole_coupling_mm_per_s": 1.89, "Vzz_1e21_V_per_m2": -4.31, "asymmetry": 0.79, "Vzz_axis": "at right angles to c"}}, "mean_isomer_shift_mm_per_s": 1.88}, "structure": {"cell": {"a": 4.546, "c": 11.384}, "sites": [["Ca", "1a", 0, 0, 0], ["La", "2g", 0, 0.5, 0.2839], ["Pd", "1c", 0.5, 0.5, 0.5], ["Pd", "1d", 0, 0, 0.5], ["Pd", "2g", 0, 0.5, 0.8564], ["Sb", "1b", 0.5, 0.5, 0], ["Sb", "2g", 0, 0.5, 0.6292]], "relaxed_in": "r²SCAN", "starting_structure": "a calculated one from the Alexandria database"}, "ground_state": {"method": "r²SCAN", "program": "dft", "energy_above_hull_meV_per_atom": 91, "magnetic_order": "none"}, "notes_on_the_results": {"notes": ["By Löwdin's projections, Sb1's valence shell holds 1.55 s and 3.87 p electrons, of which the p orbital along the axis of Vzz holds 1.26 electrons, and the two across it 1.31 each on average; Sb2's valence shell holds 1.50 s and 3.65 p electrons, of which the p orbital along the axis of Vzz holds 1.25 electrons, and the two across it 1.20 each on average. These counts move charge from anions to cations, so they compare only between sites with like neighbours, and to about 0.03 electron. In our tests an imbalance of under 0.2 electron followed the gradient poorly. In a few test crystals an s electron was worth about −19 mm/s of shift, and a p electron +1."]}, "run_times": {"this_property": ["r²SCAN single point with electric field gradients (10 atoms, 1,620 k-points): 46 s on 16 vCPUs (Intel Xeon).", "r²SCAN single point with electric field gradients (10 atoms, 784 k-points): 71 s on 4 vCPUs (Intel Xeon).", "r²SCAN single point (10 atoms, 384 k-points): 54 s on 4 vCPUs (Intel Xeon).", "Together these used 21 vCPU-minutes."]}}